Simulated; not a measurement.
{"formula": "Sr5Ca3Mn3Ti5O24", "space_group": "P1", "property": "band gap", "method": {"name": "HSE06, without phonons or spin–orbit coupling", "program": "dft", "known_error": "In our tests on 44 magnetic insulators of 3d metals, HSE06 missed the measured gap, mostly an edge of absorption, by 0.7 eV on average, and was usually too wide."}, "notes": ["The remaining notes are on the crystal's structure and ground state.", "r²SCAN+U can choose the wrong magnetic order, or give one to a crystal that really has none."], "caution": "The crystal's structure or ground state is in some doubt; see the notes after the results.", "values": {"band_gap_eV": 2.26, "gap_type": "direct", "valence_top_at": "Γ", "conduction_bottom_at": "Γ", "least_direct_gap_eV": 2.26, "sizes_of_the_largest_moments_within_atomic_spheres_μB": {"Mn": 2.57}}, "structure": {"cell": {"a": 7.692, "b": 7.676, "c": 7.668, "alpha": 90, "beta": 90.01, "gamma": 89.88}, "sites": [["Sr", "1a", 0, 0, 0], ["Sr", "1a", 0.0058, -0.0099, 0.5029], ["Sr", "1a", 0.4952, -0.0131, 0.5029], ["Sr", "1a", 0.5009, 0.4938, 0.5028], ["Sr", "1a", 0.4882, 0.9961, 0.9996], ["Ca", "1a", 0.012, 0.4871, 0.5055], ["Ca", "1a", 0.0028, 0.5065, 1.0005], ["Ca", "1a", 0.4798, 0.5041, 0.9998], ["Mn", "1a", 0.2478, 0.2485, 0.7524], ["Mn", "1a", 0.2468, 0.7429, 0.7525], ["Mn", "1a", 0.2465, 0.7434, 0.2505], ["Ti", "1a", 0.2469, 0.2487, 0.2504], ["Ti", "1a", 0.7496, 0.249, 0.251], ["Ti", "1a", 0.7503, 0.2492, 0.7525], ["Ti", "1a", 0.7506, 0.7415, 0.251], ["Ti", "1a", 0.7505, 0.7418, 0.7524], ["O", "1a", 0.2242, 0.496, 0.7705], ["O", "1a", 0.2284, 0.7249, 0.5024], ["O", "1a", 0.2705, 0.2612, 0.5059], ["O", "1a", 0.223, 0.5002, 0.2363], ["O", "1a", 0.224, 0.2382, 0.9975], ["O", "1a", 0.2629, -0.0052, 0.7401], ["O", "1a", 0.2633, 0.7513, 0.0014], ["O", "1a", 0.2652, 0.9915, 0.262], ["O", "1a", 0.4945, 0.2691, 0.7809], ["O", "1a", 0.4924, 0.7236, 0.2599], ["O", "1a", 0.4919, 0.7271, 0.7436], ["O", "1a", 0.4983, 0.2728, 0.2235], ["O", "1a", 0.7341, -0.0044, 0.2188], ["O", "1a", 0.7378, -0.0045, 0.7841], ["O", "1a", 0.7806, 0.285, 0.001], ["O", "1a", 0.7358, 0.6989, 0.0014], ["O", "1a", 0.7232, 0.2155, 0.5023], ["O", "1a", 0.7753, 0.4963, 0.2938], ["O", "1a", 0.7704, 0.496, 0.7106], ["O", "1a", 0.7547, 0.7775, 0.5021], ["O", "1a", 1.001, 0.2303, 0.2767], ["O", "1a", 1.0047, 0.2346, 0.7247], ["O", "1a", 1.0024, 0.7567, 0.7687], ["O", "1a", 1.0022, 0.7621, 0.2342]], "relaxed_in": "r²SCAN+U (U = 1.7 eV on Mn and 1.4 eV on Ti)", "starting_structure": "a calculated one from the Materials Project"}, "ground_state": {"method": "r²SCAN+U", "program": "dft", "energy_above_hull_meV_per_atom": 21, "band_gap_eV": 1.21, "magnetic_order": "ferrimagnetic", "kind_of_order_is_decided_in_this_method": false}, "notes_on_the_results": {"notes": ["Both edges belong to the minority spin.", "The remaining notes are on the crystal's structure and ground state.", "The crystal's relaxation moved far from the starting structure.", "The magnetic order is undecided, since the lowest states are too close to rank with confidence."]}, "run_times": {"this_property": ["HSE06 single point (40 atoms, 16 k-points, spin-polarised): 2.1 min on 16 vCPUs (AMD EPYC)."]}}